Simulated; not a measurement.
{"formula": "Sr3Ni4Al2", "space_group": "C2/m", "property": "optical response and colour of a metal", "method": {"name": "r²SCAN", "program": "dft", "known_error": "In our tests on 21 metals, its reflectance near 633 nm missed the measured one by 4 percentage points in the median, but by 19 to 28 in copper, TiN and AuAl₂, and in an earlier test by 38 in VN."}, "notes": ["The spectrum is that of independent particles, without local fields or spin–orbit coupling. The free electrons' damping isn't calculated, but taken as 0.1 eV. The transitions between bands are smeared by 0.1 eV, and their lifetimes, which would smooth peaks and dips, are left out.", "A reflectance is a flat surface's at normal incidence, and the colour is that of its mirror reflection in daylight. They and ε are means over polarisations. The film is free-standing and has that mean ε, and the sunlight is AM1.5G. The sphere is far smaller than the wavelength, and a value for a range is a mean over photon energy.", "The lowest plasmon is taken as the first energy at which ε₁ rises through zero with an ε₂ under 2, or under 5 if that zero is sharp. The strongest peak of energy loss can lie far higher. Over 8 eV ε₁ often grazes zero, so the plasmon can be many eV wide, and another zero could have counted. Its energy hasn't been tested against measurement."], "values": {"unscreened_plasma_energy_of_free_electrons_eV": 3.56, "least_unscreened_plasma_energy_over_polarisations_eV": 1.85, "polarisation_of_plasmon_and_onset": "in the direction in which the crystal conducts best", "lowest_plasmon_eV": 11.09, "interband_onset_eV": null, "reflectance_percent": {"450 nm": 51, "550 nm": 52, "633 nm": 55, "650 nm": 56}, "permittivity_at_633_nm": {"ε1": -3.9, "ε2": 12}, "interband_ε2": {"0.5 eV": 66, "0.75 eV": 40, "1 eV": 26, "1.25 eV": 18, "1.5 eV": 15, "2 eV": 12, "3 eV": 7.9, "5 eV": 3.1}, "plasmonic_quality_−ε1/ε2_at_633_nm": 0.33, "colour_CIELAB": {"L*": 78, "a*": 1, "b*": 2, "C*": 3}, "sunlight_absorbed_by_an_opaque_piece_percent": 41, "daylight_through_a_10_nm_film_percent": 37, "width_of_hyperbolic_range_eV": 0.0, "absorption_of_a_small_sphere_in_water_um2_per_um3": {"400 to 700 nm": 25, "700 to 1350 nm": 6.2}, "mean_interband_ε2_from_800_to_2500_nm": 29}, "structure": {"cell": {"a": 11.029, "b": 4.147, "c": 8.603, "beta": 101.36}, "sites": [["Sr", "2a", 0, 0, 0], ["Sr", "4i", 0.3811, 0, 0.6151], ["Ni", "4i", 0.1049, 0, 0.6642], ["Ni", "4i", 0.2546, 0, 0.9177], ["Al", "4i", 0.3174, 0, 0.2054]], "relaxed_in": "r²SCAN", "starting_structure": "a calculated one from the Alexandria database"}, "ground_state": {"method": "r²SCAN", "program": "dft", "energy_above_hull_meV_per_atom": 112, "magnetic_order": "none"}, "notes_on_the_results": {"notes": ["The free electrons' plasma energy is 3.56 eV (5.0 along b, 3.2 at 30° from c and 1.8 at 19° from a). The plasmon is given for light polarised in the direction in which the crystal conducts best. That polarisation's ε₁ first rises through zero at 6.27 eV, but with an ε₂ of 2.1 that is too damped to count as a plasmon. With such a loss a zero counts only if its width is under a fifth of its energy, and this one's width is 5.57 eV. The lowest zero that is sharp, or has little loss, is the plasmon at 11.09 eV.", "For light polarised in the direction in which the crystal conducts best, the ε₂ of the transitions between bands is already over 1 at 0.3 eV, the lowest energy that is looked at, so no onset is given. A clear window, in which it stays under 1 just above the plasmon, is looked for only where the plasmon lies under 5 eV.", "At 633 nm, by axis, ε is −9.0 + 9.6i along b, −6.0 + 14i at 29° from c and 3.3 + 12i at 18° from a. Depending on the polarisation, the reflectance runs from 41 to 66%, a contrast of 25 points.", "Between 0.5 and 5 eV, a small sphere of it in water absorbs with its most prominent peak at 4.50 eV, where its cross-section for each volume is 123 μm² per μm³ and ε is −2.7 + 2.3i for the polarisation that absorbs most. The sphere's plasmon needs ε₁ near −3.5 and a small ε₂.", "From 4.45 eV to 7.96 eV, ε₁ is negative for one polarisation and positive for another, and that is the widest of several such stretches. But to count as hyperbolic it has to be larger in size than ε₂ in both, and no such range is 0.05 eV wide. Within that stretch it comes nearest at 5.48 eV, where ε is −0.58 + 2.0i along b and 0.55 + 3.9i nearly perpendicular to the bc plane."]}, "run_times": {"this_property": ["r²SCAN single point with independent-particle optics (9 atoms, 384 k-points, 146 bands, k·p interpolation between the k-points): 82 s on 16 vCPUs (Intel Xeon)."]}}